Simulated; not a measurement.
{"formula": "Pt2O3F2", "space_group": "P-1", "property": "magnetic ground state among collinear orders", "method": {"name": "r²SCAN", "program": "dft", "known_error": "On oxides and halides that come out as metals without a U in our tests, it told rightly whether a magnet has a net moment or is an antiferromagnet in 25 of 44, and gave moments to 32 of 38 that have no magnetic order. Its competing phases and elements may have used any of our builds. Put on one zero, their energies agreed within 0.13 meV per atom in nine of ten, but about one magnetic run in fifty ended in another state."}, "notes": ["The moments are spins alone, and a site's is that within a sphere whose radius is about 0.4 of its atom's shortest bond.", "A label such as O1 counts that element's sites, in the structure's order.", "The values with spin–orbit coupling rest on a further run, with no atom moved and the spins started along c. All the others leave it out.", "Without a U, r²SCAN can turn an insulating oxide or halide with moments into a metal.", "r²SCAN can give a metal moments that are too large, or that the real one lacks, and can choose the wrong order."], "caution": "Some of these results are doubtful; see the notes after them.", "values": {"magnetic_order": "ferromagnetic", "kind_of_order_is_decided_in_this_method": false, "net_moment_μB_per_formula_unit": 0.09, "magnetisation_T": 0.014, "site_moments_μB": {"O1": 0.05}, "spin_polarisation_at_fermi_level_percent": -24, "with_spin_orbit": {"net_spin_moment_μB_per_formula_unit": 0.0}, "without_it_on_the_same_k_points": {"net_spin_moment_μB_per_formula_unit": 0.07}, "list_of_orders": [{"order": "parallel spins", "energy_meV_per_magnetic_atom": 0}, {"order": "no moments", "energy_meV_per_magnetic_atom": 1.0}]}, "structure": {"cell": {"a": 4.627, "b": 5.489, "c": 6.726, "alpha": 79.12, "beta": 70.67, "gamma": 89.03}, "sites": [["Pt", "2i", 0.091, 0.2189, 0.3027], ["Pt", "2i", 0.3935, 0.3028, 0.7019], ["O", "2i", 0.0004, 0.5542, 0.1948], ["O", "2i", 0.1938, 0.8607, 0.3996], ["O", "2i", 0.4084, 0.3565, 0.3987], ["F", "2i", 0.189, 0.9527, 0.8068], ["F", "2i", 0.4188, 0.2537, 0.0019]], "relaxed_in": "r²SCAN", "starting_structure": "a calculated one from the Open Quantum Materials Database"}, "ground_state": {"method": "r²SCAN", "program": "dft", "energy_above_hull_meV_per_atom": 79}, "notes_on_the_results": {"notes": ["By their coarse meshes of k-points, the list's energies can be several meV off.", "The polarisation is averaged over about 0.1 eV, and is negative since it favours the minority spin.", "The magnetic order is undecided, since the lowest states are too close to rank with confidence. The values are for one of them.", "This is the lowest state found from seven collinear starts. The list's distances and energies, per magnetic atom, are from rougher runs with fewer k-points, on the structure relaxed from parallel spins. With the two compared states relaxed and with the full k-points, the best other state lies 0.4 meV per magnetic atom higher. The atoms that count as magnetic here are 1/3 of the O.", "Spin–orbit coupling takes the ground state's density of states at the Fermi level from 0.30 to 0.16 per eV per atom.", "The moments vanish in a run with spin–orbit coupling, so the magnetic order that is given may exist only without it."]}}